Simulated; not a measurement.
{"formula": "PuH2CP2O6", "space_group": "C2/m", "property": "infrared spectrum", "method": {"name": "r²SCAN, from the harmonic vibrations at Γ and the Born charges, with those charges from Berry phases, and with the electronic permittivity in HSE06", "program": "dft", "known_error": "In our tests of r²SCAN on 200 measured infrared and Raman lines of 41 crystals, half of the frequencies were within 1.6% and nine in ten within 7%, soft ones worst, but no intensity was compared with a measurement; none of those tests was on a magnet."}, "notes": ["In our tests HSE06's electronic permittivity was 5% below the measured one in MnO, and 7 to 25% below PBEsol+U's in four oxides.", "By symmetry, the optical modes are 19Ag + 17Bg, seen in Raman spectra alone; and 15Au + 18Bu, seen in infrared spectra alone.", "Only a few kinds of bond are examined in naming a mode's motion, so it may also stretch others.", "The magnetic order has less symmetry than the atoms, and the modes are averaged over its domains, so any splitting that it causes is left out.", "The lines are at their harmonic, transverse frequencies. Stability away from Γ wasn't calculated. Intensities are areas, averaged over directions and for a mole of the formula as it's written. A relative one has the largest as 100, and is null where symmetry forbids the line. Brackets give the direction of the field that is absorbed. Only the main shares of the kinetic energy are given.", "Harmonic stretches of bonds to H lie several per cent above the real ones.", "The values leave out spin–orbit coupling.", "The remaining notes are on the crystal's structure and ground state.", "A partly filled 5f shell has several states in r²SCAN, and a calculation can end in one that is up to 0.1 eV per atom above the lowest, with another gap and another ranking of the magnetic orders.", "r²SCAN puts the filled 5f levels of plutonium too high and the empty ones too low, so the real gap may be much wider than r²SCAN's, as it was by 1.5 to 2 eV in our tests of three dioxides.", "r²SCAN can choose the wrong magnetic order, or give one to a crystal that really has none."], "caution": "The crystal's structure or ground state is in some doubt; see the notes after the results.", "values": {"infrared_active_lines": 33, "strongest_line_cm-1": 1067, "its_intensity_km_per_mol": 2479, "total_intensity_km_per_mol": 8877, "highest_polar_longitudinal_frequency_cm-1": 3083, "lines": [{"frequency_cm-1": 80, "symmetry": "Ag", "relative_intensity": null, "raman_active": true, "kinetic_energy": "Pu 82%"}, {"frequency_cm-1": 87, "symmetry": "Bg", "relative_intensity": null, "raman_active": true, "kinetic_energy": "Pu 61%, O 21%"}, {"frequency_cm-1": 105, "symmetry": "Bg", "relative_intensity": null, "raman_active": true, "kinetic_energy": "Pu 54%, O 33%"}, {"frequency_cm-1": 119, "symmetry": "Bu (⊥ b)", "relative_intensity": 0, "raman_active": false, "kinetic_energy": "O 58%, C 18%"}, {"frequency_cm-1": 122, "symmetry": "Au (∥ b)", "relative_intensity": 0, "raman_active": false, "kinetic_energy": "O 83%, P 16%", "motion": "turns CH₂P₂O₆ groups"}, {"frequency_cm-1": 131, "symmetry": "Bg", "relative_intensity": null, "raman_active": true, "kinetic_energy": "O 58%, Pu 26%", "motion": "turns CH₂P₂O₆ groups"}, {"frequency_cm-1": 141, "symmetry": "Bu (⊥ b)", "relative_intensity": 9, "raman_active": false, "kinetic_energy": "O 52%, Pu 31%"}, {"frequency_cm-1": 150, "symmetry": "Bg", "relative_intensity": null, "raman_active": true, "kinetic_energy": "O 47%, Pu 38%"}, {"frequency_cm-1": 155, "symmetry": "Ag", "relative_intensity": null, "raman_active": true, "kinetic_energy": "O 68%, P 23%", "motion": "shifts CH₂P₂O₆ groups"}, {"frequency_cm-1": 178, "symmetry": "Ag", "relative_intensity": null, "raman_active": true, "kinetic_energy": "O 55%, P 20%"}, {"frequency_cm-1": 188, "symmetry": "Au (∥ b)", "relative_intensity": 0, "raman_active": false, "kinetic_energy": "O 73%, P 26%", "motion": "turns CH₂P₂O₆ groups"}, {"frequency_cm-1": 192, "symmetry": "Bu (⊥ b)", "relative_intensity": 14, "raman_active": false, "kinetic_energy": "O 41%, Pu 35%"}, {"frequency_cm-1": 199, "symmetry": "Ag", "relative_intensity": null, "raman_active": true, "kinetic_energy": "O 70%, P 16%"}, {"frequency_cm-1": 216, "symmetry": "Bg", "relative_intensity": null, "raman_active": true, "kinetic_energy": "O 85%", "motion": "bends CH₂P₂O₆ groups"}, {"frequency_cm-1": 235, "symmetry": "Bg", "relative_intensity": null, "raman_active": true, "kinetic_energy": "O 57%, P 23%, Pu 17%", "motion": "shifts CH₂P₂O₆ groups"}, {"frequency_cm-1": 238, "symmetry": "Au (∥ b)", "relative_intensity": 5, "raman_active": false, "kinetic_energy": "O 43%, Pu 35%, P 17%"}, {"frequency_cm-1": 242, "symmetry": "Bu (⊥ b)", "relative_intensity": 1, "raman_active": false, "kinetic_energy": "O 63%, C 21%", "motion": "bends CH₂P₂O₆ groups"}, {"frequency_cm-1": 248, "symmetry": "Ag", "relative_intensity": null, "raman_active": true, "kinetic_energy": "O 53%, C 24%", "motion": "bends CH₂P₂O₆ groups"}, {"frequency_cm-1": 270, "symmetry": "Ag", "relative_intensity": null, "raman_active": true, "kinetic_energy": "O 87%", "motion": "bends CH₂P₂O₆ groups"}, {"frequency_cm-1": 274, "symmetry": "Bu (⊥ b)", "relative_intensity": 3, "raman_active": false, "kinetic_energy": "O 79%", "motion": "bends CH₂P₂O₆ groups"}, {"frequency_cm-1": 281, "symmetry": "Au (∥ b)", "relative_intensity": 3, "raman_active": false, "kinetic_energy": "O 73%, P 23%", "motion": "bends CH₂P₂O₆ groups"}, {"frequency_cm-1": 300, "symmetry": "Bg", "relative_intensity": null, "raman_active": true, "kinetic_energy": "O 97%", "motion": "bends CH₂P₂O₆ groups"}, {"frequency_cm-1": 304, "symmetry": "Au (∥ b)", "relative_intensity": 2, "raman_active": false, "kinetic_energy": "O 93%", "motion": "bends CH₂P₂O₆ groups"}, {"frequency_cm-1": 326, "symmetry": "Bu (⊥ b)", "relative_intensity": 3, "raman_active": false, "kinetic_energy": "O 85%", "motion": "bends CH₂P₂O₆ groups"}, {"frequency_cm-1": 334, "symmetry": "Ag", "relative_intensity": null, "raman_active": true, "kinetic_energy": "O 66%, P 25%", "motion": "bends CH₂P₂O₆ groups"}, {"frequency_cm-1": 352, "symmetry": "Bg", "relative_intensity": null, "raman_active": true, "kinetic_energy": "O 85%", "motion": "bends CH₂P₂O₆ groups"}, {"frequency_cm-1": 366, "symmetry": "Bu (⊥ b)", "relative_intensity": 10, "raman_active": false, "kinetic_energy": "O 59%, H 24%", "motion": "bends CH₂P₂O₆ groups"}, {"frequency_cm-1": 376, "symmetry": "Ag", "relative_intensity": null, "raman_active": true, "kinetic_energy": "O 50%, H 30%", "motion": "bends CH₂P₂O₆ groups"}, {"frequency_cm-1": 399, "symmetry": "Au (∥ b)", "relative_intensity": 0, "raman_active": false, "kinetic_energy": "O 72%, P 26%", "motion": "bends CH₂P₂O₆ groups"}, {"frequency_cm-1": 430, "symmetry": "Bu (⊥ b)", "relative_intensity": 5, "raman_active": false, "kinetic_energy": "O 69%", "motion": "bends CH₂P₂O₆ groups"}, {"frequency_cm-1": 459, "symmetry": "Bg", "relative_intensity": null, "raman_active": true, "kinetic_energy": "O 76%, P 22%", "motion": "bends CH₂P₂O₆ groups"}, {"frequency_cm-1": 467, "symmetry": "Ag", "relative_intensity": null, "raman_active": true, "kinetic_energy": "O 74%", "motion": "bends CH₂P₂O₆ groups"}, {"frequency_cm-1": 469, "symmetry": "Bu (⊥ b)", "relative_intensity": 14, "raman_active": false, "kinetic_energy": "O 67%, P 20%", "motion": "bends CH₂P₂O₆ groups"}, {"frequency_cm-1": 478, "symmetry": "Au (∥ b)", "relative_intensity": 8, "raman_active": false, "kinetic_energy": "O 74%, P 21%", "motion": "bends CH₂P₂O₆ groups"}, {"frequency_cm-1": 499, "symmetry": "Au (∥ b)", "relative_intensity": 7, "raman_active": false, "kinetic_energy": "O 68%, P 25%", "motion": "bends CH₂P₂O₆ groups"}, {"frequency_cm-1": 501, "symmetry": "Bg", "relative_intensity": null, "raman_active": true, "kinetic_energy": "O 59%, P 29%", "motion": "bends CH₂P₂O₆ groups"}, {"frequency_cm-1": 513, "symmetry": "Ag", "relative_intensity": null, "raman_active": true, "kinetic_energy": "O 76%", "motion": "bends CH₂P₂O₆ groups"}, {"frequency_cm-1": 548, "symmetry": "Bg", "relative_intensity": null, "raman_active": true, "kinetic_energy": "O 68%, P 28%", "motion": "bends CH₂P₂O₆ groups"}, {"frequency_cm-1": 586, "symmetry": "Au (∥ b)", "relative_intensity": 20, "raman_active": false, "kinetic_energy": "O 84%", "motion": "bends CH₂P₂O₆ groups"}, {"frequency_cm-1": 612, "symmetry": "Bu (⊥ b)", "relative_intensity": 4, "raman_active": false, "kinetic_energy": "O 58%, P 34%", "motion": "bends CH₂P₂O₆ groups"}, {"frequency_cm-1": 646, "symmetry": "Ag", "relative_intensity": null, "raman_active": true, "kinetic_energy": "O 62%, P 26%", "motion": "bends CH₂P₂O₆ groups"}, {"frequency_cm-1": 716, "symmetry": "Bu (⊥ b)", "relative_intensity": 3, "raman_active": false, "kinetic_energy": "C 44%, P 26%, O 22%", "motion": "stretches C–P symmetrically"}, {"frequency_cm-1": 728, "symmetry": "Ag", "relative_intensity": null, "raman_active": true, "kinetic_energy": "C 39%, P 30%, O 26%", "motion": "stretches C–P symmetrically"}, {"frequency_cm-1": 778, "symmetry": "Bu (⊥ b)", "relative_intensity": 1, "raman_active": false, "kinetic_energy": "H 44%, C 42%", "motion": "bends CH₂P₂O₆ groups"}, {"frequency_cm-1": 791, "symmetry": "Ag", "relative_intensity": null, "raman_active": true, "kinetic_energy": "H 47%, C 38%", "motion": "bends CH₂P₂O₆ groups"}, {"frequency_cm-1": 836, "symmetry": "Au (∥ b)", "relative_intensity": 9, "raman_active": false, "kinetic_energy": "C 44%, H 34%, P 18%", "motion": "stretches C–P antisymmetrically"}, {"frequency_cm-1": 845, "symmetry": "Bg", "relative_intensity": null, "raman_active": true, "kinetic_energy": "C 43%, H 32%, P 19%", "motion": "stretches C–P antisymmetrically"}, {"frequency_cm-1": 946, "symmetry": "Au (∥ b)", "relative_intensity": 29, "raman_active": false, "kinetic_energy": "O 83%, P 16%", "motion": "stretches P–O"}, {"frequency_cm-1": 952, "symmetry": "Bg", "relative_intensity": null, "raman_active": true, "kinetic_energy": "O 87%", "motion": "stretches P–O"}, {"frequency_cm-1": 952, "symmetry": "Bu (⊥ b)", "relative_intensity": 46, "raman_active": false, "kinetic_energy": "O 63%, P 37%", "motion": "stretches P–O antisymmetrically"}, {"frequency_cm-1": 989, "symmetry": "Au (∥ b)", "relative_intensity": 5, "raman_active": false, "kinetic_energy": "O 65%, P 32%", "motion": "stretches P–O"}, {"frequency_cm-1": 990, "symmetry": "Ag", "relative_intensity": null, "raman_active": true, "kinetic_energy": "O 62%, P 38%", "motion": "stretches P–O antisymmetrically"}, {"frequency_cm-1": 1000, "symmetry": "Bg", "relative_intensity": null, "raman_active": true, "kinetic_energy": "O 63%, P 35%", "motion": "stretches P–O antisymmetrically"}, {"frequency_cm-1": 1027, "symmetry": "Bu (⊥ b)", "relative_intensity": 41, "raman_active": false, "kinetic_energy": "O 71%, P 28%", "motion": "stretches P–O"}, {"frequency_cm-1": 1034, "symmetry": "Ag", "relative_intensity": null, "raman_active": true, "kinetic_energy": "O 76%, P 23%", "motion": "stretches P–O"}, {"frequency_cm-1": 1051, "symmetry": "Bg", "relative_intensity": null, "raman_active": true, "kinetic_energy": "O 57%, P 35%", "motion": "stretches P–O antisymmetrically"}, {"frequency_cm-1": 1067, "symmetry": "Bu (⊥ b)", "relative_intensity": 100, "raman_active": false, "kinetic_energy": "O 56%, P 43%", "motion": "stretches P–O antisymmetrically"}, {"frequency_cm-1": 1070, "symmetry": "Au (∥ b)", "relative_intensity": 0, "raman_active": false, "kinetic_energy": "H 46%, O 39%, P 15%"}, {"frequency_cm-1": 1083, "symmetry": "Ag", "relative_intensity": null, "raman_active": true, "kinetic_energy": "O 55%, P 44%", "motion": "stretches P–O antisymmetrically"}, {"frequency_cm-1": 1116, "symmetry": "Bg", "relative_intensity": null, "raman_active": true, "kinetic_energy": "H 89%", "motion": "bends CH₂P₂O₆ groups"}, {"frequency_cm-1": 1181, "symmetry": "Au (∥ b)", "relative_intensity": 0, "raman_active": false, "kinetic_energy": "H 50%, P 29%, O 21%"}, {"frequency_cm-1": 1211, "symmetry": "Au (∥ b)", "relative_intensity": 12, "raman_active": false, "kinetic_energy": "H 60%, C 36%", "motion": "bends CH₂P₂O₆ groups"}, {"frequency_cm-1": 1211, "symmetry": "Bg", "relative_intensity": null, "raman_active": true, "kinetic_energy": "H 61%, C 36%", "motion": "bends CH₂P₂O₆ groups"}, {"frequency_cm-1": 1398, "symmetry": "Bu (⊥ b)", "relative_intensity": 0, "raman_active": false, "kinetic_energy": "H 93%", "motion": "bends CH₂P₂O₆ groups"}, {"frequency_cm-1": 1420, "symmetry": "Ag", "relative_intensity": null, "raman_active": true, "kinetic_energy": "H 93%", "motion": "bends CH₂P₂O₆ groups"}, {"frequency_cm-1": 3025, "symmetry": "Ag", "relative_intensity": null, "raman_active": true, "kinetic_energy": "H 95%", "motion": "stretches C–H symmetrically"}, {"frequency_cm-1": 3026, "symmetry": "Bu (⊥ b)", "relative_intensity": 0, "raman_active": false, "kinetic_energy": "H 95%", "motion": "stretches C–H symmetrically"}, {"frequency_cm-1": 3081, "symmetry": "Ag", "relative_intensity": null, "raman_active": true, "kinetic_energy": "H 91%", "motion": "stretches C–H antisymmetrically"}, {"frequency_cm-1": 3082, "symmetry": "Bu (⊥ b)", "relative_intensity": 1, "raman_active": false, "kinetic_energy": "H 91%", "motion": "stretches C–H antisymmetrically"}]}, "structure": {"cell": {"a": 8.258, "b": 13.754, "c": 5.399, "beta": 113.79}, "sites": [["Pu", "4g", 0, 0.2305, 0], ["H", "4i", 0.0942, 0, 0.7581], ["H", "4i", 0.3181, 0, 0.9844], ["C", "4i", 0.2296, 0, 0.7691], ["P", "8j", 0.2429, 0.3846, 0.3641], ["O", "8j", 0.0482, 0.3602, 0.2862], ["O", "8j", 0.1434, 0.12, 0.3329], ["O", "8j", 0.2015, 0.1922, 0.7982]], "relaxed_in": "r²SCAN", "starting_structure": "a calculated one from the Materials Project"}, "ground_state": {"method": "r²SCAN", "program": "dft", "energy_above_hull_meV_per_atom": 67, "magnetic_order": "ferromagnetic", "kind_of_order_is_decided_in_this_method": false}, "notes_on_the_results": {"notes": ["The Born charges, as means over directions and each element's atoms, are 5.12 for Pu, 0.12 for H, −1.01 for C, 3.69 for P and −1.96 for O. A line's dipole needn't follow from the mean Born charges, since their principal values run from −1.49 to −0.64 for C, from 2.64 to 4.71 for P and from −4.07 to −0.94 for O.", "The remaining notes are on the crystal's structure and ground state.", "The ground state's moments on plutonium are the spins alone, without the orbital moments that spin–orbit coupling brings. The real moments on plutonium, and their order, may be quite different, or they may vanish.", "The magnetic order is undecided, since the lowest states are too close to rank with confidence.", "The gap depends on the order: in r²SCAN and on the same k-points, another state, with opposed spins and no net moment, has a gap that is 0.13 eV wider.", "A distortion to a lower symmetry strains the crystal by up to 1.0% and shifts atoms by up to 0.06 Å, which is averaged out in the structure that is given."]}, "run_times": {"this_property": ["r²SCAN finite-difference Γ-point phonons with their ground state, with its SCF unconverged (24 atoms, 60 k-points, spin-polarised): 98 s on 16 vCPUs (Intel Xeon).", "r²SCAN finite-difference Γ-point phonons with their ground state (24 atoms, 60 k-points, spin-polarised): 53 min on 16 vCPUs (Intel Xeon).", "r²SCAN single point with Berry-phase polarisation, with its SCF unconverged (24 atoms, 96 k-points, spin-polarised): 3.1 min on 16 vCPUs (Intel Xeon).", "r²SCAN single point with Berry-phase polarisation, 73 runs (24 atoms, 96 k-points, spin-polarised): 1.9 to 11 min each on 16 vCPUs, summing to 5.6 h.", "HSE06 single point (24 atoms, 24 k-points, spin-polarised): 19 min on 16 vCPUs (Intel Xeon).", "HSE06 DFPT permittivity and Born charges with their ground state (24 atoms, 24 k-points, spin-polarised): 23 min on 32 vCPUs (Intel Xeon).", "Together these used 122 vCPU-hours."]}}